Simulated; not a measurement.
{"material": "amorphous SiO₂/largely crystalline HfO₂ with an oxide layer of 75% Pr and 25% Zr", "family": "dipole layers between amorphous silica and largely crystalline hafnia", "design": {"dopant": "Zr", "codopant": "Pr", "share": 75}, "added_cations_1e14_per_cm2": {"Pr": 5.44, "Zr": 1.81}, "method": "Learned potentials made this structure. NEP89 quenched the two films, and PET-MAD relaxed them, and then, with every mass set to 25 u, melted the middle of the stack at 5000 K, held it at 3200 K for 4.5 ps, cooled it to 1400 K in 9 ps and then to 100 K, and relaxed it. r²SCAN in our DFT code at 500 eV (PAW, Γ point, dipole correction) then relaxed it for up to 12 steps, towards 0.12 eV/Å. Atoms tagged 0 stayed where the potentials put them, and those tagged 2 moved as one body. The undoped stacks' and crystalline oxides' values were calculated beforehand in our DFT code, with the same PAW files. A threshold shift is the vacuum step of a blank, which is the same stack with a layer of HfO₂, less this stack's. The learned potential is poor for open 4f shells, so it melted La in place of Pr, and only the DFT relaxation tells the two apart. There Pr is trivalent, with its 4f electrons held in the core, so their levels are left out of the gap.", "check_against_measurements": "This method missed its check: for six elements, differences between mean shifts were 0.32 V off, where 0.25 was allowed and predicting no change gives 0.44. That supports a large change's direction, and not its size. The other quantities are unchecked. No measured shift was compared for Pr. No measured shift was compared for Zr.", "limits": "There is no silicon channel, gate metal or fixed charge, and the layer was put at the interface by hand. The potentials have no explicit long-range electrostatics. PET-MAD's energies favour large dipoles more than r²SCAN's do, so it probably exaggerates differences between layers. The slab's free faces can set its gap. The melt's height is fixed by an assumed volume for each oxide, which the added thickness mostly repeats.", "note": "This is one small glass. Its step scatters from glass to glass by 0.6 to 1.2 V, depending on the layer, so only the mean of many is a prediction. A state's shares are as our DFT code divides it among the atoms, and another division would give other shares.", "caution": "Some of these results are doubtful; see the notes after them.", "zero_of_the_shifts": "The blank only adds HfO₂ to HfO₂, which should shift nothing, yet its vacuum step lies 0.26 ± 0.05 V from that of the stack with no layer, for an unknown cause. So the zero of these shifts is unsure by about that much, and those from the blank were mostly more negative than the measured ones.", "threshold_shift_of_all_cells_V": {"mean": -0.411, "standard_error": 0.062, "cells": 128, "mean_from_the_stack_with_no_layer": -0.146}, "r2SCAN": {"vacuum_step_hafnia_less_silica_eV": -1.554, "slab_gap_eV": 3.961, "highest_filled_state_shares": {"Si": 0.01, "O": 0.95, "Hf": 0.03, "Pr": 0.01, "Zr": 0.0}, "lowest_empty_state_shares": {"Si": 0.0, "O": 0.46, "Hf": 0.53, "Pr": 0.01, "Zr": 0.0}, "threshold_shift_V": 0.014, "largest_force_left_eV_per_angstrom": 0.052, "dopants": {"Pr": {"effective_coordination_number": 5.61, "oxygen_bond_angstrom": 2.421, "share_of_its_oxygens_on_Si": 0.5, "share_of_its_oxygens_on_Hf": 0.53}, "Zr": {"effective_coordination_number": 5.37, "oxygen_bond_angstrom": 2.097, "share_of_its_oxygens_on_Si": 0.67, "share_of_its_oxygens_on_Hf": 0.42}}, "Si_O_Si_bridges": 38, "oxygens_on_one_Si": 20, "O_O_bonds": 0}, "structure_from_the_learned_potentials": {"cell_angstrom": [10.5, 10.5, 30.0], "elements": "Si O Si O O O O Si Si Si O Si Si O O O O O Si O O O Si Si O O Si O O Si Si O Si O O O O O Si O O Si O O O O O Si Si O O O O Si Si O O O O O O Si Si O O O O Si O Si O O O Hf Hf O Hf Hf O Hf Hf O O O O O O O O O Hf Hf Hf O O O O O O O Hf Hf Hf Hf O O O O Hf O O O Hf O O Hf O O O O O Hf O O O O O Hf O O O O Hf O Hf Hf Hf Hf O O O O O Hf Pr O O Zr O O O O Pr O O O Zr Pr O O Pr O Pr O Pr", "tags": "111110010000110110011101010101100001001110000101001011000001110010111011222111211211211111222111121211121212111112122212112122121112111112111221111111111111111111111", "positions_angstrom": [[7.235, 6.942, 10.057], [0.564, 0.475, 12.429], [1.425, 4.082, 10.689], [4.806, 2.222, 10.133], [7.221, 0.338, 10.012], [4.228, 0.771, 6.202], [3.615, 0.023, 8.557], [10.382, 6.683, 10.311], [8.544, 1.323, 6.318], [1.654, 8.799, 6.822], [7.317, 7.693, 6.299], [6.32, 3.353, 6.354], [7.5, 5.68, 12.828], [6.928, 2.059, 12.487], [10.498, 6.438, 8.743], [8.782, 6.955, 10.555], [0.619, 7.856, 11.039], [3.289, 8.769, 6.653], [4.272, 9.977, 7.172], [6.552, 8.382, 10.215], [9.783, 2.948, 14.429], [6.163, 5.45, 13.753], [1.027, 1.058, 6.033], [5.868, 3.122, 9.372], [3.034, 5.487, 8.219], [1.696, 1.441, 15.544], [7.544, 6.204, 6.942], [0.343, 5.25, 11.064], [8.376, 9.32, 8.182], [1.715, 8.208, 17.096], [7.947, 2.905, 11.593], [3.107, 3.1, 7.328], [0.102, 6.146, 7.164], [7.594, 2.522, 5.769], [7.888, 10.376, 5.902], [9.402, 2.239, 11.317], [9.104, 5.886, 6.635], [1.35, 9.315, 8.364], [2.51, 7.956, 14.347], [9.86, 0.176, 10.059], [9.815, 5.49, 15.864], [2.081, 4.222, 7.863], [1.308, 1.248, 7.639], [0.946, 4.78, 6.856], [2.177, 1.953, 5.255], [1.27, 2.793, 11.635], [8.712, 1.345, 7.962], [6.573, 9.78, 11.106], [7.343, 9.203, 6.902], [6.665, 4.953, 6.362], [8.293, 4.324, 12.408], [1.139, 9.95, 5.775], [2.901, 9.55, 14.406], [3.885, 5.462, 9.586], [8.544, 0.18, 9.086], [5.803, 9.532, 7.294], [6.145, 2.661, 7.832], [0.892, 7.412, 6.514], [7.179, 6.339, 8.521], [7.28, 3.318, 10.164], [1.27, 3.666, 9.147], [0.255, 1.288, 11.025], [2.012, 0.276, 8.75], [4.918, 3.121, 5.517], [2.947, 4.708, 10.785], [10.025, 1.533, 5.673], [1.737, 0.897, 10.21], [6.669, 9.738, 17.172], [5.216, 4.62, 9.317], [3.613, 2.255, 6.028], [4.271, 6.73, 10.463], [7.603, 9.596, 12.356], [2.02, 9.541, 22.896], [9.026, 7.869, 24.026], [0.287, 5.433, 22.418], [9.145, 4.463, 18.892], [8.975, 2.468, 21.787], [2.125, 3.308, 16.461], [9.036, 4.443, 22.923], [0.498, 4.186, 19.29], [5.817, 8.08, 20.19], [7.277, 6.624, 24.154], [7.398, 5.482, 16.92], [7.248, 1.109, 21.61], [5.524, 1.477, 23.6], [6.122, 9.71, 18.714], [7.658, 8.876, 20.547], [7.147, 2.997, 18.346], [3.534, 1.986, 17.359], [0.128, 8.09, 16.906], [3.767, 0.142, 23.433], [7.268, 0.141, 23.445], [5.524, 7.878, 24.02], [8.696, 7.02, 18.59], [2.387, 4.47, 18.288], [5.544, 6.957, 18.544], [3.796, 3.591, 21.243], [3.779, 9.064, 24.736], [0.384, 1.06, 21.626], [9.027, 1.473, 23.616], [0.195, 1.295, 14.233], [3.946, 5.864, 18.005], [3.861, 2.858, 19.16], [3.787, 5.436, 22.416], [4.338, 1.775, 14.564], [2.026, 1.477, 23.598], [7.22, 6.207, 20.532], [2.015, 6.97, 22.219], [9.21, 7.726, 20.322], [3.694, 1.19, 21.731], [7.702, 0.532, 17.328], [2.65, 7.484, 15.936], [2.061, 2.503, 21.901], [5.537, 4.45, 22.913], [0.44, 8.824, 20.077], [0.266, 0.139, 23.443], [5.517, 6.97, 22.214], [3.776, 6.622, 24.157], [5.433, 10.184, 16.163], [0.272, 9.059, 24.745], [7.461, 8.55, 16.416], [5.126, 3.714, 14.772], [7.266, 9.062, 24.745], [9.289, 0.026, 14.539], [2.036, 4.447, 22.915], [0.277, 6.618, 24.163], [7.282, 3.576, 21.272], [7.292, 5.434, 22.416], [0.407, 6.028, 20.404], [2.191, 9.765, 17.316], [6.788, 2.838, 15.22], [5.526, 9.542, 22.884], [8.817, 7.043, 16.665], [3.515, 6.084, 20.383], [7.136, 5.05, 18.826], [7.205, 1.231, 19.204], [5.531, 2.522, 21.882], [2.023, 7.873, 24.025], [5.068, 4.438, 18.886], [1.929, 2.338, 19.782], [3.928, 8.791, 20.433], [9.03, 6.966, 22.218], [9.02, 9.537, 22.899], [2.314, 7.723, 20.355], [3.848, 1.588, 11.945], [5.364, 1.814, 19.893], [6.631, 6.115, 11.427], [4.545, 5.851, 12.322], [8.586, 6.69, 13.418], [0.437, 2.936, 17.558], [2.328, 7.284, 18.338], [0.234, 3.582, 21.254], [8.684, 3.425, 16.521], [5.186, 10.25, 11.758], [3.559, 7.055, 13.476], [9.101, 1.615, 19.818], [3.49, 0.35, 15.876], [0.172, 5.172, 13.804], [1.909, 4.184, 14.782], [4.309, 3.956, 12.895], [6.973, 0.613, 14.232], [1.0, 7.623, 13.895], [9.774, 8.792, 12.645], [4.151, 4.645, 16.3], [0.554, 0.526, 19.165]]}, "structure_after_r2SCAN": {"cell_angstrom": [10.5, 10.5, 30.0], "elements": "Si O Si O O O O Si Si Si O Si Si O O O O O Si O O O Si Si O O Si O O Si Si O Si O O O O O Si O O Si O O O O O Si Si O O O O Si Si O O O O O O Si Si O O O O Si O Si O O O Hf Hf O Hf Hf O Hf Hf O O O O O O O O O Hf Hf Hf O O O O O O O Hf Hf Hf Hf O O O O Hf O O O Hf O O Hf O O O O O Hf O O O O O Hf O O O O Hf O Hf Hf Hf Hf O O O O O Hf Pr O O Zr O O O O Pr O O O Zr Pr O O Pr O Pr O Pr", "tags": "111110010000110110011101010101100001001110000101001011000001110010111011222111211211211111222111121211121212111112122212112122121112111112111221111111111111111111111", "positions_angstrom": [[7.26, 6.909, 10.069], [0.51, 0.367, 12.368], [1.464, 4.052, 10.697], [4.8, 2.162, 10.116], [7.226, 0.316, 10.017], [4.228, 0.771, 6.202], [3.615, 0.023, 8.557], [10.417, 6.676, 10.31], [8.544, 1.323, 6.318], [1.654, 8.799, 6.822], [7.317, 7.693, 6.299], [6.32, 3.353, 6.354], [7.511, 5.569, 12.83], [7.088, 1.93, 12.473], [10.498, 6.438, 8.743], [8.809, 6.912, 10.596], [0.647, 7.869, 11.004], [3.289, 8.769, 6.653], [4.272, 9.977, 7.172], [6.561, 8.342, 10.209], [9.713, 2.648, 14.308], [6.172, 5.219, 13.705], [1.027, 1.058, 6.033], [5.857, 3.077, 9.383], [3.034, 5.487, 8.219], [1.736, 1.106, 15.45], [7.544, 6.204, 6.942], [0.392, 5.24, 11.069], [8.376, 9.32, 8.182], [1.726, 7.849, 17.027], [8.006, 2.835, 11.552], [3.107, 3.1, 7.328], [0.102, 6.146, 7.164], [7.594, 2.522, 5.769], [7.888, 10.376, 5.902], [9.484, 2.276, 11.163], [9.104, 5.886, 6.635], [1.35, 9.315, 8.364], [2.461, 7.617, 14.264], [9.876, 0.138, 10.012], [9.845, 5.136, 15.784], [2.081, 4.222, 7.863], [1.308, 1.248, 7.639], [0.946, 4.78, 6.856], [2.177, 1.953, 5.255], [1.334, 2.792, 11.683], [8.712, 1.345, 7.962], [6.623, 9.729, 11.108], [7.343, 9.203, 6.902], [6.665, 4.953, 6.362], [8.362, 4.256, 12.377], [1.139, 9.95, 5.775], [2.785, 9.225, 14.301], [3.908, 5.465, 9.565], [8.544, 0.18, 9.086], [5.803, 9.532, 7.294], [6.145, 2.661, 7.832], [0.892, 7.412, 6.514], [7.179, 6.339, 8.521], [7.269, 3.284, 10.173], [1.294, 3.652, 9.155], [0.242, 1.213, 10.984], [2.012, 0.276, 8.75], [4.918, 3.121, 5.517], [2.981, 4.699, 10.777], [10.025, 1.533, 5.673], [1.746, 0.895, 10.215], [6.663, 9.333, 17.015], [5.218, 4.584, 9.338], [3.613, 2.255, 6.028], [4.319, 6.701, 10.464], [7.701, 9.475, 12.295], [2.073, 9.028, 22.764], [9.079, 7.357, 23.894], [0.34, 4.92, 22.286], [9.162, 4.093, 18.729], [9.026, 1.958, 21.664], [2.167, 2.958, 16.35], [9.088, 3.93, 22.791], [0.485, 3.718, 19.16], [5.894, 7.618, 20.09], [7.329, 6.112, 24.022], [7.403, 5.115, 16.767], [7.302, 0.616, 21.488], [5.577, 0.964, 23.468], [6.197, 9.237, 18.578], [7.714, 8.386, 20.492], [7.186, 2.61, 18.222], [3.582, 1.584, 17.225], [0.135, 7.739, 16.848], [3.82, -0.371, 23.301], [7.321, -0.372, 23.312], [5.576, 7.365, 23.887], [8.666, 6.657, 18.451], [2.387, 4.034, 18.228], [5.596, 6.483, 18.458], [3.842, 3.094, 21.116], [3.831, 8.551, 24.604], [0.425, 0.56, 21.503], [9.079, 0.96, 23.484], [0.182, 1.035, 14.208], [3.943, 5.439, 17.985], [3.904, 2.389, 19.037], [3.839, 4.923, 22.284], [4.365, 1.477, 14.448], [2.078, 0.964, 23.466], [7.275, 5.727, 20.418], [2.068, 6.458, 22.087], [9.27, 7.243, 20.197], [3.754, 0.692, 21.611], [7.66, 0.158, 17.141], [2.636, 7.162, 15.843], [2.111, 1.991, 21.769], [5.59, 3.937, 22.781], [0.495, 8.368, 19.991], [0.318, -0.374, 23.311], [5.57, 6.457, 22.082], [3.829, 6.11, 24.025], [5.411, 9.796, 16.029], [0.325, 8.546, 24.612], [7.453, 8.166, 16.235], [5.161, 3.436, 14.689], [7.318, 8.55, 24.612], [9.312, -0.26, 14.52], [2.088, 3.934, 22.782], [0.33, 6.106, 24.031], [7.336, 3.069, 21.16], [7.344, 4.921, 22.284], [0.424, 5.55, 20.29], [2.189, 9.41, 17.262], [6.786, 2.543, 15.174], [5.578, 9.03, 22.752], [8.819, 6.685, 16.52], [3.539, 5.616, 20.239], [7.128, 4.667, 18.668], [7.248, 0.844, 19.023], [5.587, 2.013, 21.757], [2.075, 7.36, 23.892], [5.09, 3.978, 18.761], [1.99, 1.805, 19.655], [3.996, 8.324, 20.366], [9.082, 6.454, 22.086], [9.073, 9.024, 22.766], [2.362, 7.297, 20.269], [3.793, 1.489, 11.922], [5.411, 1.347, 19.756], [6.667, 6.055, 11.436], [4.575, 5.63, 12.247], [8.569, 6.557, 13.512], [0.443, 2.527, 17.413], [2.357, 6.908, 18.248], [0.285, 3.083, 21.117], [8.714, 3.123, 16.411], [5.294, 10.21, 11.875], [3.568, 6.77, 13.421], [9.147, 1.177, 19.662], [3.491, 0.002, 15.745], [0.132, 4.833, 13.687], [1.87, 3.789, 14.672], [4.348, 3.703, 12.813], [6.931, 0.375, 14.138], [0.972, 7.208, 13.814], [9.79, 8.57, 12.716], [4.105, 4.264, 16.222], [0.6, 0.059, 19.028]]}, "notes_on_the_results": {"known_limit": "Where our DFT code holds a lanthanide's 4f shell in the core, it uses pslibrary's PAW files with an added f projector. That projector was set by agreement with VASP, so a repeat in VASP isn't wholly independent. "}, "run_times": ["melt and quench of 2 cells with the learned potential PET-MAD, 64 runs (165 atoms): 2,134 to 5,197 s each on 4 vCPUs (AMD EPYC, Intel Xeon).", "r²SCAN relaxation in our DFT code, 128 runs (165 atoms): 143 to 984 s each on 16 vCPUs (AMD EPYC, Intel Xeon).", "HSE06 single point in our DFT code, 4 runs (165 atoms): 661 to 1,002 s each on 16 vCPUs (AMD EPYC, Intel Xeon)."]}